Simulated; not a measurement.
{"material": "amorphous Ba₀.₉Ti₀.₁O₁.₁ on GaN", "family": "amorphous insulators on GaN and silicon carbide", "design": {"channel": "GaN", "host": "Ba", "guest": "Ti", "share": 0.1, "nitrogen": 0}, "what": "one cell of amorphous Ba₀.₉Ti₀.₁O₁.₁", "formula": "Ba39Ti4O47", "method": "Quenched from the melt with the learned potential PET-MAD, which also gave the vibrations, and relaxed with its cell in r²SCAN (our DFT code). The gap with vibrations is from one snapshot, so its difference from the gap at rest is noisy. A gap is at Γ. It passes over one filled level for every 20 anions, and up to as many empty ones that are spread over fewer than ten atoms. Our DFT code is version 0.2.0, and VASP is version 6.6.1, in our patched build r10. PET-MAD gives forces in two ways, as the gradient of its energy and by a quicker direct prediction, which needn't agree with it. This cell was quenched with the gradient, and the glasses in the method's own check against measurements with the direct forces. The optical permittivity is from r²SCAN in VASP.", "check_against_measurements": {"summary": "Barriers for holes were compared with 18 photoemission values from three groups, mostly of simple oxides on GaN. A change of insulator within one group's values was 0.63 eV off, against 1.03 eV for predicting no change, but among the metal oxides alone it was hardly better than predicting no change. Barriers for electrons failed the same check (1.6 eV off, no better than no change), and oxynitrides, the interface's own dipole and the other properties are unchecked.", "properties": {"barrier for holes": {"bar": "missed, with an error in a change of 0.63 eV, where 0.5 was allowed and predicting no change gives 1.03", "least_change_taken_as_resolved": "0.65 eV"}}, "failed": {"barrier for electrons": "an error in a change of 1.63 eV, against a bar of 0.50 and 1.60 for predicting no change"}}, "known_limit": "Against 12 measured cases on GaN and SiC, ten of this method's conduction edges were within about 0.8 eV, as often high as low. MgO's was about 3 eV too low, and that of an oxide of Al and Ti 1.5 eV too high. So a change in the barrier for electrons between insulators was no better than predicting none.", "caveats": ["By our own rule, a cell is partly crystallised if its cations' strongest Bragg peak is over half a perfect crystal's. Glassy ones have 0.15 to 0.4 of it, and some lie between.", "The hybrid's gaps of these glasses can miss those of real films by about 2 eV either way. Silica's is 9.9 eV against a measured 8.9 (Afanas'ev and Stesmans, 2000), and MgO's barriers on GaN are 2.3 eV for holes and 0.1 for electrons, against a measured 1.2 and 2.8 (Supardan and colleagues, 2019)."], "quench_ps": 13.8, "partly_crystallised": false, "density_g_cm3": 5.102, "optical_permittivity_zz": 3.644, "gap_ev": {"r2scan": 2.531, "hse06": 3.378, "dielectric_dependent_pbe0": 4.288, "dielectric_dependent_pbe0_with_vibrations": 4.396}, "cations": {"Ba": {"anions_around": 5.103, "median_bond_angstrom": 2.674}, "Ti": {"anions_around": 4.0, "median_bond_angstrom": 1.813}}, "largest_force_left_ev_angstrom": 0.035, "structure_from_learned_potential": {"lattice_angstrom": [[12.829, 0.0, 0.0], [0.0, 12.829, 0.0], [0.0, 0.0, 12.829]], "sites_fractional": [["O", 0.9553, 0.7217, 0.6942], ["O", 0.5294, 0.4461, 0.7353], ["Ba", 0.962, 0.5874, 0.2046], ["Ba", 0.9809, 0.0734, 0.0857], ["O", 0.5446, 0.7727, 0.2302], ["Ba", 0.8492, 0.821, 0.8695], ["Ba", 0.9467, 0.1292, 0.3925], ["Ba", 0.3625, 0.5498, 0.6512], ["O", 0.2255, 0.6516, 0.8631], ["Ba", 0.6025, 0.6201, 0.8104], ["O", 0.819, 0.7597, 0.334], ["Ba", 0.64, 0.5655, 0.1372], ["O", 0.246, 0.3823, 0.6466], ["Ba", 0.1962, 0.9947, 0.2574], ["Ba", 0.1845, 0.6652, 0.3551], ["Ba", 0.2984, 0.1233, 0.957], ["O", 0.2648, 0.3343, 0.0296], ["O", 0.5286, 0.4087, 0.1012], ["O", 0.5096, 0.6305, 0.9776], ["Ba", 0.7138, 0.3974, 0.6644], ["Ba", 0.9062, 0.3862, 0.4075], ["O", 0.2736, 0.1725, 0.3048], ["O", 0.7842, 0.6884, 0.0121], ["O", 0.3309, 0.8448, 0.3146], ["O", 0.0842, 0.7404, 0.1956], ["Ti", 0.3495, 0.0157, 0.7172], ["O", 0.1766, 0.0267, 0.07], ["O", 0.9767, 0.8935, 0.9871], ["O", 0.0806, 0.4966, 0.3418], ["Ba", 0.079, 0.4989, 0.5849], ["O", 0.7595, 0.7383, 0.5757], ["O", 0.4529, 0.2629, 0.4924], ["O", 0.7836, 0.5826, 0.7448], ["O", 0.4714, 0.7218, 0.693], ["Ba", 0.583, 0.0599, 0.8451], ["Ba", 0.8907, 0.8423, 0.1694], ["O", 0.0586, 0.2768, 0.5013], ["O", 0.0118, 0.4531, 0.0606], ["O", 0.5029, 0.1635, 0.9951], ["Ba", 0.6148, 0.8174, 0.0363], ["Ba", 0.4069, 0.2582, 0.1646], ["O", 0.7599, 0.4024, 0.9216], ["O", 0.7902, 0.4835, 0.2643], ["Ba", 0.9111, 0.8519, 0.4702], ["Ba", 0.66, 0.9172, 0.3335], ["Ba", 0.6127, 0.8557, 0.6469], ["O", 0.3662, 0.5765, 0.45], ["O", 0.3859, 0.9705, 0.846], ["Ba", 0.3858, 0.77, 0.8795], ["Ba", 0.661, 0.1217, 0.1217], ["Ba", 0.5728, 0.3468, 0.921], ["O", 0.5752, 0.1356, 0.3063], ["Ba", 0.5933, 0.3276, 0.3645], ["Ba", 0.147, 0.4455, 0.9054], ["Ba", 0.2566, 0.3231, 0.4367], ["O", 0.8756, 0.5467, 0.5429], ["O", 0.0088, 0.3776, 0.7859], ["Ba", 0.4245, 0.0788, 0.4198], ["O", 0.9965, 0.9825, 0.2838], ["Ba", 0.3679, 0.5245, 0.0563], ["Ba", 0.1314, 0.3453, 0.197], ["Ba", 0.8428, 0.3464, 0.116], ["Ba", 0.8521, 0.2444, 0.8435], ["Ba", 0.1127, 0.2403, 0.6805], ["Ba", 0.8879, 0.5415, 0.9099], ["Ba", 0.7171, 0.6182, 0.4048], ["O", 0.659, 0.8765, 0.8458], ["O", 0.8001, 0.0016, 0.4795], ["Ti", 0.413, 0.5374, 0.3259], ["Ba", 0.6686, 0.1264, 0.5529], ["O", 0.8241, 0.1746, 0.0148], ["Ba", 0.1474, 0.7708, 0.7174], ["O", 0.7193, 0.9455, 0.1365], ["O", 0.679, 0.2132, 0.7425], ["O", 0.962, 0.2488, 0.2361], ["O", 0.2767, 0.1349, 0.7468], ["Ba", 0.4278, 0.2728, 0.6784], ["Ti", 0.405, 0.7765, 0.2139], ["O", 0.3608, 0.6354, 0.229], ["O", 0.3508, 0.4192, 0.2819], ["O", 0.3725, 0.8181, 0.0851], ["Ba", 0.1539, 0.8206, 0.0363], ["O", 0.5529, 0.5282, 0.327], ["O", 0.7387, 0.3015, 0.4924], ["Ba", 0.3784, 0.7953, 0.5137], ["Ti", 0.8475, 0.6483, 0.6394], ["O", 0.2796, 0.916, 0.6448], ["O", 0.5301, 0.9143, 0.4796], ["O", 0.4743, 0.0617, 0.6637], ["O", 0.1843, 0.6627, 0.5695]]}, "structure_after_r2scan": {"lattice_angstrom": [[12.725, -0.346, 0.168], [-0.346, 12.856, 0.155], [0.168, 0.155, 12.546]], "sites_fractional": [["O", 0.956, 0.6777, 0.7275], ["O", 0.5129, 0.4466, 0.7625], ["Ba", 0.9701, 0.5852, 0.1597], ["Ba", 0.926, 0.0743, 0.0422], ["O", 0.5294, 0.8909, 0.1957], ["Ba", 0.8486, 0.8185, 0.8508], ["Ba", 0.9226, 0.1403, 0.4059], ["Ba", 0.3615, 0.5505, 0.684], ["O", 0.2481, 0.6209, 0.8666], ["Ba", 0.6235, 0.6091, 0.8215], ["O", 0.8116, 0.7835, 0.3434], ["Ba", 0.6592, 0.5301, 0.1111], ["O", 0.2491, 0.365, 0.6547], ["Ba", 0.1763, 0.03, 0.2796], ["Ba", 0.1773, 0.6612, 0.349], ["Ba", 0.278, 0.1185, 0.9587], ["O", 0.2617, 0.3111, 0.0163], ["O", 0.6085, 0.3232, 0.1372], ["O", 0.5193, 0.6317, 0.9974], ["Ba", 0.6373, 0.4025, 0.6108], ["Ba", 0.9218, 0.4005, 0.3974], ["O", 0.2973, 0.1959, 0.3032], ["O", 0.796, 0.6751, 0.9892], ["O", 0.3227, 0.898, 0.3086], ["O", 0.09, 0.7427, 0.1936], ["Ti", 0.3169, 0.9907, 0.7218], ["O", 0.1393, 0.0345, 0.0887], ["O", 0.9655, 0.8998, 0.967], ["O", 0.0845, 0.4999, 0.2975], ["Ba", 0.086, 0.4859, 0.6004], ["O", 0.7578, 0.7107, 0.613], ["O", 0.4717, 0.262, 0.511], ["O", 0.7876, 0.5101, 0.7163], ["O", 0.4786, 0.7206, 0.698], ["Ba", 0.6104, 0.069, 0.8565], ["Ba", 0.9341, 0.8641, 0.2054], ["O", 0.0679, 0.2843, 0.4855], ["O", 0.0146, 0.4346, 0.0395], ["O", 0.4786, 0.1461, 0.9856], ["Ba", 0.6665, 0.8116, 0.0636], ["Ba", 0.4001, 0.2852, 0.1533], ["O", 0.7465, 0.4308, 0.943], ["O", 0.8078, 0.4894, 0.2521], ["Ba", 0.9141, 0.8545, 0.504], ["Ba", 0.6766, 0.9329, 0.3453], ["Ba", 0.6225, 0.8607, 0.6464], ["O", 0.3873, 0.541, 0.4599], ["O", 0.2761, 0.9125, 0.8414], ["Ba", 0.4361, 0.8009, 0.8796], ["Ba", 0.6189, 0.1014, 0.1323], ["Ba", 0.5728, 0.33, 0.9253], ["O", 0.5982, 0.1252, 0.3328], ["Ba", 0.6116, 0.3249, 0.343], ["Ba", 0.1634, 0.4236, 0.8918], ["Ba", 0.2846, 0.343, 0.4402], ["O", 0.9081, 0.5717, 0.5173], ["O", 0.0152, 0.3712, 0.7636], ["Ba", 0.4215, 0.0704, 0.419], ["O", 0.9967, 0.9711, 0.3627], ["Ba", 0.3368, 0.599, 0.0601], ["Ba", 0.1202, 0.3321, 0.1862], ["Ba", 0.8238, 0.3228, 0.1063], ["Ba", 0.8239, 0.2999, 0.8007], ["Ba", 0.1058, 0.2227, 0.6675], ["Ba", 0.9073, 0.5397, 0.8959], ["Ba", 0.7401, 0.6168, 0.3979], ["O", 0.6432, 0.8667, 0.8688], ["O", 0.7885, 0.9907, 0.5302], ["Ti", 0.4336, 0.5587, 0.3255], ["Ba", 0.6537, 0.1316, 0.5508], ["O", 0.7707, 0.176, 0.9574], ["Ba", 0.1613, 0.7531, 0.735], ["O", 0.7711, 0.9715, 0.14], ["O", 0.638, 0.2391, 0.7308], ["O", 0.9489, 0.2287, 0.2265], ["O", 0.2588, 0.1171, 0.7413], ["Ba", 0.4144, 0.2544, 0.7017], ["Ti", 0.4004, 0.8287, 0.2141], ["O", 0.3959, 0.6923, 0.2785], ["O", 0.3624, 0.4646, 0.2447], ["O", 0.3458, 0.8042, 0.0848], ["Ba", 0.1515, 0.8531, 0.0218], ["O", 0.5722, 0.5406, 0.3124], ["O", 0.7551, 0.2944, 0.481], ["Ba", 0.3771, 0.7832, 0.508], ["Ti", 0.8548, 0.6176, 0.6422], ["O", 0.2693, 0.9177, 0.6105], ["O", 0.5301, 0.9139, 0.4843], ["O", 0.46, 0.017, 0.7191], ["O", 0.2004, 0.6541, 0.578]]}, "run_times": ["r²SCAN and HSE06 on the channel's crystal in our DFT code (4 atoms): 11 s on 16 vCPUs (Intel Xeon).", "melt and quench of the insulator on the channel with PET-MAD, 10 runs (274 atoms): 467 to 1,248 s each on 16 vCPUs (AMD EPYC, Intel Xeon).", "r²SCAN relaxation of the stack in our DFT code, 10 runs (364 atoms): 700 to 2,162 s each on 16 vCPUs (Intel Xeon).", "melt, quench and vibrations of the glass with PET-MAD, on its energy's gradient, 6 runs (90 atoms): 3,098 to 3,231 s each on 4 vCPUs (AMD EPYC).", "r²SCAN relaxation of the glass in our DFT code, 6 runs (90 atoms): 331 to 1,388 s each on 16 vCPUs (AMD EPYC, Intel Xeon).", "levels of the glass in our DFT code, once with HSE06 and twice with dielectric-dependent PBE0, 6 runs (90 atoms): 268 to 1,055 s each on 16 vCPUs (AMD EPYC, Intel Xeon)."]}